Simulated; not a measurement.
{"formula": "MgPt9Zn2", "space_group": "P4/mmm", "property": "plasma frequency and Fermi velocity", "method": {"name": "r²SCAN", "program": "The DFT code and BoltzTraP2 26.3.1", "known_error": "In our tests on 28 metals, its plasma frequencies missed the measured ones by 13% in the median and were mostly too high, most of all in the magnets Fe and FeSn, at 1.7 and 2.6 times the measured."}, "notes": ["BoltzTraP2 interpolated the bands from 5100 irreducible k-points. The sums over the Fermi surface are at 300 K, without spin–orbit coupling. The plasma frequency is Drude's, unscreened. All electrons are taken to have one mean free path λ, which isn't calculated. Correlations that make electrons heavier are left out."], "structure": {"cell": {"a": 3.907, "c": 11.716}, "sites": [["Mg", "1a", 0, 0, 0], ["Pt", "1c", 0.5, 0.5, 0], ["Pt", "2e", 0, 0.5, 0.5], ["Pt", "2h", 0.5, 0.5, 0.334], ["Pt", "4i", 0, 0.5, 0.1693], ["Zn", "2g", 0, 0, 0.3356]], "relaxed_in": "r²SCAN", "starting_structure": "a calculated one from the Alexandria database"}, "values": {"plasma_frequency_eV": 5.82, "rms_fermi_velocity_1e5_m_per_s": 4.54, "resistivity_times_mean_free_path_1e-16_ohm_m2": 7.54, "lowest_plasma_frequency_eV": 5.42, "highest_plasma_frequency_eV": 6.01, "resistivity_times_mean_free_path_along_best_axis_1e-16_ohm_m2": 7.1, "resistivity_times_mean_free_path_along_worst_axis_1e-16_ohm_m2": 8.61}, "ground_state": {"method": "r²SCAN", "program": "dft", "energy_above_hull_meV_per_atom": 0, "magnetic_order": "none"}, "notes_on_the_results": {"notes": ["The plasma frequency is 6.01 eV in the ab plane and 5.42 along c, with a root mean square of 5.82. On their own k-mesh, these sums have 0.94 states per eV and atom at the Fermi level.", "The resistivity times λ is 7.10 × 10⁻¹⁶ Ω m² in the ab plane and 8.61 along c, with a harmonic mean of 7.54."]}, "run_times": {"this_property": ["r²SCAN single point with band energies (12 atoms, 256 k-points, bands at 56 k-points): 27 s on 4 vCPUs (AMD EPYC).", "r²SCAN single point with band energies, 17 runs (12 atoms, 256 k-points): from 12 s (bands at 126 k-points) to 31 s (bands at 850 k-points) on 16 vCPUs (AMD EPYC), summing to 6.7 min.", "BoltzTraP2, band interpolation and Boltzmann transport, 5 runs (12 atoms): from 5 s (13 bands, 126 irreducible k-points) to 25 s (12 bands, 1,836 irreducible k-points) on 4 vCPUs (AMD EPYC), summing to 58 s.", "BoltzTraP2, band interpolation and Boltzmann transport (12 atoms, 13 bands, 5,100 irreducible k-points): 1.9 min on 32 vCPUs (AMD EPYC).", "Together these used 2.9 vCPU-hours."]}}